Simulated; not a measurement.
{"formula": "Pb3ZrTi2O9", "space_group": "Cm", "property": "point defect", "of": {"defect": "Nb on Ti's site", "site": ["Ti", "2a", 0.3055, 0, 0.8242]}, "method": {"name": "r²SCAN supercell at one k-point, searched from several starting structures in PBEsol, relaxed in VASP, given its energies by single points in our DFT code, corrected for its size, and set against HSE06's band edges", "program": "VASP 6.6.1 for the supercells' structures, with our DFT code for their energies, our DFT code for the band edges and the permittivity, and pydefect 0.10.1 for the correction", "known_error": "Twenty donors' levels were 0.15 eV from measured ones on average, but the seven deeper than 0.1 eV were 0.4 off and the worst 1.4; formation energies were 0.5 eV off for Schottky and Frenkel pairs, nearly all in halides, and a like calculation of neutral oxygen vacancies was 0.8 eV off. All those tests but the oxygen vacancies' had VASP's energies for the supercells, and not our DFT code's. The cells weren't relaxed again in our DFT code, which would usually change the energies only slightly."}, "notes": ["Charges from +1 to −1 were calculated, in a supercell of 90 atoms whose images lie 10.3 Å apart. There, at one mean-value k-point, away from Γ, VASP relaxed eleven defect structures with PBEsol, and then, with r²SCAN, the best at each charge that the defect held. A relaxation stops, often at its first step in the second functional, once it is predicted to gain under 4 meV more in the first or 8 meV in the second, and that gain is counted. One that runs out of steps may have up to 50 meV left. The size correction (after Kumagai and Oba) uses a static permittivity of 22 to 172 by axis. Of two sites it is on the one that is lowest at a charge of +1, by 0.10 eV in PBEsol. Its other charges were started only there, and on another site its levels may differ.", "Only the nearest neighbours are listed, so longer bonds may be left out. In such a compound of Pb and Ti, HSE06's gap may be too wide as well as too narrow, and the levels' depths err with it. The edges' error also passes into the formation energies of charged states, and of those with a shallow or localised carrier.", "The remaining notes are on the crystal's structure and ground state.", "The gap in r²SCAN is typically 20 to 30% too narrow, by our tests."], "caution": "Some of these results are doubtful; see the notes after them.", "values": {"host_band_gap_eV": 3.38, "stable_charges": [1, 0], "further_charges_may_be_stable": true, "transition_levels": [{"charges": "+1/0", "above_valence_band_eV": null, "below_conduction_band_eV": null}], "formation_energy_with_fermi_level_at_valence_band_top_eV": {"+1": -2.03, "0": null}, "formation_energy_with_fermi_level_in_mid_gap_eV": -0.34, "growth_for_these_energies": {"favours_the_defect": "most", "chemical_potentials_from_elements_at_0_K_eV": {"Nb": -4.46, "Ti": -5.23}, "in_equilibrium_with": ["the phases into which the crystal would decompose, in its place", "elemental Pb", "solid PbO from the Materials Project", "solid PbTiO₃ from the Materials Project", "solid Pb₁₄Nb₁₀O₃₉ from the Materials Project"]}, "unpaired_electrons": {"+1": 0, "0": 1}}, "structure": {"cell": {"a": 10.277, "b": 5.603, "c": 7.035, "beta": 85.87}, "sites": [["Pb", "2a", 0, 0, 0], ["Pb", "2a", 0.3346, 0, 0.3257], ["Pb", "2a", 0.6577, 0, 0.6918], ["Zr", "2a", 0.976, 0, 0.4957], ["Ti", "2a", 0.3055, 0, 0.8242], ["Ti", "2a", 0.6511, 0, 0.1651], ["O", "2a", 0.1192, 0, 0.6615], ["O", "2a", 0.4409, 0, -0.0332], ["O", "2a", 0.7878, 0, 0.3039], ["O", "4b", 0.0345, 0.2623, 0.297], ["O", "4b", 0.1962, 0.2527, -0.0254], ["O", "4b", 0.358, 0.2449, 0.6414]], "relaxed_in": "r²SCAN", "starting_structure": "a calculated one from the Materials Project"}, "ground_state": {"method": "r²SCAN", "program": "our DFT code", "energy_above_hull_meV_per_atom": 20, "magnetic_order": "none"}, "notes_on_the_results": {"notes": ["Aligned by the mean electrostatic potential, HSE06's valence-band top lies 0.40 eV below r²SCAN's, and its conduction-band bottom 0.51 eV above r²SCAN's, whose gap is 2.48 eV with the supercell's settings. These values leave out spin–orbit coupling, which narrows the ground state's gap by 0.03 eV. Unless it is said below, a deep level stays put while those edges move, so its depth changes by that edge's shift.", "The formation energies and levels are from single points in our DFT code with r²SCAN, at the same k-point, on the structures that VASP relaxed: the perfect cell's and the defect's at charges of +1 and 0, and also as the trapped electron distorts it. The elements' energies are our DFT code's too, as the chemical potentials are. The structures, the spins, the orbitals that decide which states count and the relaxation that follows a capture are VASP's. So are r²SCAN's own gap and band edges above.", "It isn't known whether the defect can turn negative.", "At a charge of +1, it has 6 O at 1.86 to 2.24 Å, where Ti had 6 O at 1.77 to 2.30 Å. At a charge of 0 the defect has the localised electron. 43% of its orbital is on one Nb, with 30% in all on two Ti nearby. The Nb's 6 bonds to O, of 1.86 to 2.24 Å, lengthen by between 0.00 and 0.05 Å. Farther out, one Pb at 3.63 Å moves most, by 0.08 Å.", "These energies put the crystal 20 meV per atom above its competing phases of other formulas, which is within the functional's error, so it is taken as level with them, which narrows the chemical potentials' range or fixes them.", "The following capture's numbers are only for information, and aren't settled, since the energy of one of its two charges isn't. At a charge of 0 the defect can capture a hole from the valence-band top, which frees 3.20 eV. The atoms then move, by 1.6 amu^½ Å in mass-weighted distance, and give 0.43 eV to phonons, so the emission peaks at 2.76 eV. Of that relaxation, 0.25 eV is the correction for the cell's size, mostly for the ions' polarisation beyond it. The motion and its forces are only those within the cell. By the forces that set off that motion, the phonons' mean energy is 80 meV, and so the Huang–Rhys factor is 5.4. That makes the band 0.44 eV wide at half its height in the cold, and 0.46 eV at 300 K. The two states' parabolas cross 4.4 eV up, which is the classical barrier to capture without light. Any error in HSE06's gap passes into these energies.", "Where Nb has a partly filled d or f shell, its levels are less sure, since r²SCAN misplaces such a shell. At a charge of −1 the extra electrons spread widely from each of the search's usual starting structures that settled in PBEsol, whose conduction band lies too low. So four distorted starting structures were relaxed again at a k-point where that band lies 0.19 eV higher. None gave a settled structure with those electrons localised in the gap. A DX centre isn't ruled out.", "At a charge of 0 the electron is loosely trapped. In our tests such ones came out up to 1.1 eV deeper than in HSE06, so that charge's energy and levels aren't settled.", "These numbers aren't settled, and are only for information. With the Fermi level at the valence-band top, the formation energy came out at 1.17 eV at a charge of 0. A localised carrier's energy is from an orbital of the distorted cell without it, and moves with its band edge from r²SCAN to HSE06. Counted from the valence-band top, the runs put the level (+1/0) at 3.20 eV.", "O₂ is taken as no richer than at 1000 K and 1 bar, and all else is at 0 K. With the Fermi level less than 2.03 eV above the valence-band top its energy is below zero, so it would form until it had pushed the Fermi level back."]}, "run_times": {"this_property": ["Our DFT code, r²SCAN single point (15 atoms, 48 k-points): 14 s on 4 vCPUs (Intel Xeon).", "Our DFT code, HSE06 single point with band energies (15 atoms, 48 k-points, bands at 4 k-points): 63 s on 16 vCPUs (AMD EPYC).", "Our DFT code, r²SCAN single point with band energies (15 atoms, 90 k-points, bands at 4 k-points): 22 s on 4 vCPUs (Intel Xeon).", "Our DFT code, r²SCAN DFPT Γ-point phonons, permittivity and Born charges with their ground state (15 atoms, 48 k-points, further k-points of its own for the field's response): 40 s on 16 vCPUs (AMD EPYC).", "Our DFT code, r²SCAN DFPT Γ-point phonons with their ground state (15 atoms, 240 k-points): 98 s on 16 vCPUs (AMD EPYC).", "pydefect, finite-size charge corrections, 18 runs: 2 to 7 s each on 4 vCPUs (AMD EPYC), summing to 63 s.", "Our DFT code, r²SCAN single point, 4 runs (90 atoms, 1 k-point): from 29 s to 85 s (spin-polarised) on 4 vCPUs (Intel Xeon), summing to 3.4 min.", "Our DFT code, r²SCAN single point with band energies (15 atoms, 90 k-points, bands at 16 k-points): 23 s on 4 vCPUs (Intel Xeon).", "Its runs, timed or not, include those on the perfect crystal, and any on an element, but not those behind its hull of competing phases."]}}